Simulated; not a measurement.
{"formula": "C22H18", "space_group": "P-1", "property": "effective masses", "method": {"name": "r²SCAN+rVV10 without spin–orbit coupling or phonons, as the bare bands' conductivity masses, averaged over each edge's carriers at 300 K", "program": "The DFT code and BoltzTraP2 26.3.1"}, "notes": ["A carrier's mass is the harmonic mean over directions.", "The distance to the next band is the least at one k-point, among the states within 0.1 eV of the edge.", "Values are capped at 50 mₑ. A heavier mass is only rough, and the interpolation's noise can make it far too light.", "Coordinates of k are in the reciprocal axes of the conventional cell.", "The remaining notes are on the crystal's structure and ground state.", "In a crystal of molecules, the gap in r²SCAN+rVV10 was typically 35 to 45% narrower than by G₀W₀ in our tests."], "caution": "Some of these results are doubtful; see the notes after them.", "structure": {"cell": {"a": 5.32, "b": 5.711, "c": 12.046, "alpha": 87.65, "beta": 76.59, "gamma": 66.63}, "sites": [["C", "2i", 0.0449, -0.0028, 0.3273], ["C", "2i", 0.0569, 0.3657, 0.2664], ["C", "2i", 0.0344, 0.7352, 0.6146], ["C", "2i", 0.0697, 0.0514, 0.1], ["C", "2i", 0.1071, 0.7518, 0.9538], ["C", "2i", 0.1363, 0.0993, 0.2067], ["C", "2i", 0.1771, 0.8023, 0.0516], ["C", "2i", 0.2723, 0.1766, 0.4026], ["C", "2i", 0.3515, 0.9086, 0.3441], ["C", "2i", 0.3644, 0.2757, 0.2833], ["C", "2i", 0.4435, 0.0081, 0.2251], ["H", "2i", 0.0608, 0.4508, 0.7646], ["H", "2i", 0.084, 0.1142, 0.6566], ["H", "2i", 0.1902, 0.5568, 0.9186], ["H", "2i", 0.2266, 0.6338, 0.5498], ["H", "2i", 0.314, 0.6458, 0.0921], ["H", "2i", 0.3272, 0.2085, 0.4806], ["H", "2i", 0.3679, 0.093, 0.8413], ["H", "2i", 0.4696, 0.7254, 0.3752], ["H", "2i", 0.4939, 0.3864, 0.2652]], "relaxed_in": "r²SCAN+rVV10", "starting_structure": "a measured one from the Crystallography Open Database"}, "values": {"electron_mass_mₑ": 2.3, "electron_masses_by_direction_mₑ": {"at 12° from [110]": 1.6, "at 8° from c": 1.9, "at 22° from the normal to the bc plane": 6.2}, "electron_density_of_states_mass_mₑ": 2.5, "effective_density_of_conduction_states_at_300_K_per_cm3": 1e+20, "conduction_bottom_at": "zone-boundary point k = (0, 0, 0.5)", "distance_to_the_next_conduction_band_eV": 0.63, "hole_mass_mₑ": 7.3, "hole_masses_by_direction_mₑ": {"at 4° from c": 3.6, "at 18° from a": 7.8, "at 2° from the normal to the ac plane": "over 50"}, "hole_density_of_states_mass_mₑ": 9.7, "effective_density_of_valence_states_at_300_K_per_cm3": 7.5e+20, "valence_top_at": "Γ", "distance_to_the_next_valence_band_eV": 0.73}, "ground_state": {"method": "r²SCAN+rVV10", "program": "dft", "energy_above_hull_meV_per_atom": 421, "magnetic_order": "none"}, "notes_on_the_results": {"notes": ["Holes, whose edge lies at Γ: 3.63 mₑ at 4° from c, 7.78 at 18° from a and 110 at 2° from the normal to the ac plane, with a harmonic mean of 7.27. Their density-of-states mass, with all bands and valleys, is 9.67 mₑ. At the edge's own wavevector, the next band lies 0.82 eV lower. Among the states within 0.1 eV of the edge, that vertical distance falls to about 0.73 eV.", "The remaining notes are on the crystal's structure and ground state.", "Its volume ends 8% smaller than in the measured structure from which it began. The calculation leaves out thermal and zero-point expansion."], "on_the_method": {"known_error": "We have no test on crystals of molecules or on bands as narrow as its holes', whose masses depend strongly on the functional, and whose real carriers often hop as small polarons."}}, "run_times": {"this_property": ["r²SCAN+rVV10 single point with band energies, 5 runs (40 atoms, 32 k-points): from 11 s (bands at 85 k-points) to 17 s (bands at 320 k-points) on 16 vCPUs (AMD EPYC), summing to 70 s.", "BoltzTraP2, band interpolation and Boltzmann transport (40 atoms, 3 bands, 514 irreducible k-points): 8 s on 4 vCPUs (AMD EPYC).", "Together these used 19 vCPU-minutes."]}}